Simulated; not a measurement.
{"formula": "Tl3CeY2Se6", "space_group": "C2/m", "property": "orbital make-up of the electronic states", "method": {"name": "r²SCAN+rVV10, with Löwdin's projections of the states", "program": "our DFT code", "known_error": "In our tests on 61 crystals, our DFT code and VASP agreed within 0.05 eV on a centre and 1 point on a share nine times in ten, but another choice of orbitals often changes a share by 10 to 60% of itself, and typically moves a centre by 0.1 eV, or by 0.3 for an early metal's d and 0.7 for a metal's p."}, "notes": ["Our DFT code projects the states on free atoms' orbitals, made orthogonal by Löwdin's method, and our own script averages over energy, so counts and shares are approximate.", "The values leave out spin–orbit coupling.", "The remaining notes are on the crystal's structure and ground state.", "r²SCAN leaves the 4f electron of trivalent Ce at the Fermi level, which can make an insulator a metal. A partly filled 4f shell has several states in r²SCAN, and a calculation can end in one that is up to 0.1 eV per atom above the lowest.", "The ground state leaves out spin–orbit coupling, which may narrow or close its gap.", "r²SCAN+rVV10 can choose the wrong magnetic order, or give one to a crystal that really has none."], "caution": "The crystal's structure or ground state is in some doubt; see the notes after the results.", "values": {"filled_shells": null, "shares_of_the_band_edges_percent": null}, "structure": {"cell": {"a": 7.287, "b": 12.615, "c": 8.042, "beta": 107.57}, "sites": [["Tl", "2a", 0, 0, 0], ["Tl", "4g", 0, 0.3355, 0], ["Ce", "2d", 0, 0.5, 0.5], ["Y", "4h", 0, 0.1668, 0.5], ["Se", "4i", 0.226, 0, 0.7067], ["Se", "8j", 0.2413, 0.3285, 0.7093]], "relaxed_in": "r²SCAN+rVV10", "starting_structure": "a calculated one from the Alexandria database"}, "ground_state": {"method": "r²SCAN+rVV10", "program": "our DFT code", "energy_above_hull_meV_per_atom": 3, "magnetic_order": "ferromagnetic", "kind_of_order_is_decided_in_this_method": false}, "notes_on_the_results": {"notes": ["A run for this analysis departs from the ground state's: a moment differs by 2.01 μB. So one of the two isn't converged, or they are in different states. For that reason its figures, which follow, don't count as the crystal's values. Filled states per atom, of the shells that this analysis covers, with their centre, and in brackets their mean energies around the 10% and the 90% mark: Tl 6s, 1.9 electrons at −5.20 eV (−6.55 to −1.78); Tl 6p, 0.9 electrons at −5.01 eV (−13.05 to −2.43); Ce 5d, 1.8 electrons at −3.96 eV (−12.04 to −2.03); Ce 4f, 1.2 electrons at −0.22 eV (−2.13 to 0.00); Y 4d, 1.7 electrons at −3.78 eV (−11.62 to −2.00); Se 4p, 4.6 electrons at −2.88 eV (−4.51 to −1.77). Energies are from the valence-band top, and states are counted down to −12 eV, or −17 for Tl 6s, Tl 6p, Ce 5d, Y 4d and Se 4p. A shell may have gaps between its marks, and a little weight in a distant band can pull either one far out. The d shells of Ce and Y are wide enough to take in part of their neighbours' states, so their counts can be too high.", "A run for this analysis departs from the ground state's: a moment differs by 2.01 μB. So one of the two isn't converged, or they are in different states. For that reason its figures, which follow, don't count as the crystal's values. States within 0.3 eV of the valence-band top: 97% Ce 4f, 2% Se 4p and 1% Y 4d. The highest filled state itself is 98% Ce 4f, 1% Se 4p and 1% Y 4d. States within 0.3 eV of the conduction-band bottom: 89% Ce 4f, 5% Y 4d, 2% Tl 6p, 2% Se 4p and 1% Ce 5d. The lowest empty state itself is 81% Ce 4f, 8% Tl 6p, 5% Y 4d, 3% Se 4p, 1% Ce 5d and 3% in other orbitals. The analysis covers only Tl 6s, Tl 6p, Ce 5d, Ce 4f, Y 4d and Se 4p, so any other shell, such as the s of Ce and Y, counts among the other orbitals, however large its part. The other spin's edge lies 0.43 eV below the top and 0.24 eV above the bottom. The top and the bottom have the same spin.", "The remaining notes are on the crystal's structure and ground state.", "The magnetic order is undecided, since the states that were compared may fill their orbitals differently.", "Beside the open 4f shell of trivalent Ce, the gap in r²SCAN+rVV10 usually opens at the 4f levels, and one of this size was typically a third of HSE06's in our tests."]}, "run_times": {"this_property": ["Our DFT code, r²SCAN+rVV10 single point with density of states, 2 runs (12 atoms, 648-point k-mesh for the density of states, spin-polarised): 4.5 min (100 k-points) and 8.8 min (294 k-points) on 16 vCPUs (Intel Xeon)."]}}